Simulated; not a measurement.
{"material": "amorphous In₇₂Ga₂₈ oxide", "family": "amorphous oxide semiconductors", "design": {"base": "In", "second": "Ga", "second_percent": 28, "third": null, "third_percent": 0, "fourth": null, "fourth_percent": 0}, "nominal_atomic_percent": {"Ga": 11.2, "In": 28.8, "O": 60.0}, "method": "One cell of this glass, which learned potentials quenched from the melt and DFT then relaxed. One cell's values scatter about the glass's. Springs kept the hot anions from pairing. So fast a quench leaves more disorder than a real glass has, and the composition may really crystallise or unmix. VASP then calculated the cells in r²SCAN+rVV10 at one k-point, without spin. A cell counts as relaxed if no force is over 0.15 eV/Å. A learned potential proposes how the ions follow a strain or a field, and directions in which it slides are pinned. That can leave one cell's modulus a fifth too high. The moduli are Voigt's averages, an upper bound. Neighbours are counted within 1.32 times the cation's usual distance to its three nearest anions, and their means are over the cations. The mean bond length averages each kind of bond's median. The formation energy is from the elements' crystals and molecules, whose runs had their own cutoff and k-meshes, with no correction. The electrons' responses are plain r²SCAN's. ε∞ is from our DFT code, by perturbation theory on a 3×3×3 mesh, with the cells as VASP had relaxed them. The ions' part of κ is VASP's, with Born charges from a finite field at one k-point. The spectrum is VASP's, of independent electrons on a 3×3×3 mesh, with the empty bands raised by HSE06's shift. Tauc's line is fitted where α is 30,000 to 200,000 per cm, and no gap is given where it ends well below the cells' lowest transitions. The index is at 633 nm, from our DFT code's ε∞, with that spectrum's dispersion.", "check_against_measurements": {"summary": "Against measurements on dense films and bulk glasses of oxides and oxynitrides, this method's mean error, and its root-mean-square error in a change, were: density 1% low and 5% (45 cases); Young's modulus 18% low and 21% (29 cases); index 1% high and 3% (34 cases); dielectric constant κ 3% low and 37% (76 cases); Tauc gap 13% low and 23% (31 cases, and 1 with no value). Over amorphous materials of all sorts, they were 1% high and 2% for 50 bond lengths, and 1% high and 13% for 53 coordination numbers. No formation energy or thermal conductivity was compared. Those cases had ε∞ from VASP's finite field at one k-point, so the index and κ with our DFT code's ε∞ haven't been compared with measurements.", "properties": {"density": {"bar": "met", "least_change_taken_as_resolved": "12%"}, "Young's modulus": {"bar": "missed, with an error in a change of 21% (23% among films), against a bar of 11% and 64% for predicting no change", "least_change_taken_as_resolved": "26%"}, "refractive index": {"bar": "missed, with an error in a change of 4.1% among films, against a bar of 3.5% and 19% for predicting no change", "least_change_taken_as_resolved": "7%"}, "dielectric constant κ": {"bar": "missed, with an error in a change of 37% (45% among films), against a bar of 15% and 90% for predicting no change", "least_change_taken_as_resolved": "57%"}, "mean bond length": {"bar": "missed, with an error in a change of 2.7% among films, against a bar of 2% and 22% for predicting no change", "least_change_taken_as_resolved": "4%"}, "mean coordination number": {"bar": "missed, with an error in a change of 13% (15% among films), against a bar of 10% and 69% for predicting no change", "least_change_taken_as_resolved": "17%"}}}, "atoms_in_the_cell": {"Ga": 11, "In": 29, "O": 60}, "density_g_per_cm3": 6.262, "youngs_modulus_gpa": 105.069, "mean_coordination": 5.225, "mean_bond_length_angstrom": 2.08, "formation_energy_ev_per_atom": -1.826, "static_dielectric_constant": 12.833, "refractive_index": 2.105, "bulk_modulus_gpa": 93.803, "shear_modulus_gpa": 40.001, "electronic_dielectric_constant": 4.181, "hse06_gap_between_levels_at_gamma_ev": 2.292, "failures": [], "structure_from_the_learned_potential": {"cubic_cell_side_angstrom": 11.05, "positions_angstrom": {"Ga": [[3.174, 5.841, 10.003], [5.163, 1.869, 3.689], [1.362, 6.148, 4.838], [10.134, 8.347, 10.488], [5.626, 7.549, 4.293], [5.468, 8.232, 10.417], [4.745, 10.557, 5.413], [2.24, 8.632, 10.54], [8.548, 2.139, 3.681], [2.318, 0.248, 2.99], [7.305, 1.224, 6.445]], "In": [[10.896, 2.327, 1.888], [7.107, 4.953, 6.858], [10.871, 9.385, 2.322], [6.447, 5.369, 10.301], [3.38, 1.574, 0.541], [0.961, 6.701, 7.698], [6.243, 0.041, 9.561], [9.587, 9.315, 7.539], [8.292, 10.93, 1.216], [9.342, 5.612, 9.11], [6.799, 4.968, 3.405], [3.428, 6.907, 2.142], [1.652, 9.594, 5.445], [10.482, 0.855, 5.564], [0.167, 0.24, 10.197], [8.263, 6.975, 1.473], [8.043, 9.822, 4.543], [8.516, 2.465, 9.119], [4.501, 2.958, 8.623], [9.225, 6.899, 4.58], [0.943, 3.391, 9.605], [2.214, 2.539, 5.556], [9.968, 3.938, 5.778], [6.857, 2.821, 0.878], [0.375, 5.787, 1.335], [2.856, 0.244, 8.34], [6.516, 7.979, 7.246], [5.019, 10.103, 1.991], [4.276, 4.844, 5.428]], "O": [[6.767, 2.877, 3.58], [3.122, 10.707, 1.323], [1.511, 0.71, 4.715], [9.14, 8.952, 1.104], [9.665, 9.939, 9.596], [4.391, 0.96, 9.633], [5.482, 3.496, 10.394], [8.207, 4.163, 10.233], [0.687, 8.437, 0.508], [6.117, 9.882, 0.227], [2.489, 5.775, 0.681], [4.125, 0.166, 3.761], [1.903, 1.885, 2.158], [5.157, 1.75, 1.731], [8.371, 10.75, 6.511], [8.827, 4.049, 7.607], [2.18, 7.236, 9.279], [10.614, 0.234, 1.178], [0.201, 3.865, 0.529], [0.165, 10.297, 6.717], [10.191, 3.116, 3.724], [1.594, 6.43, 3.081], [2.885, 4.213, 9.234], [2.256, 4.797, 5.733], [3.387, 10.152, 6.561], [3.177, 1.97, 7.311], [7.638, 1.129, 10.658], [4.837, 6.507, 9.626], [0.202, 4.989, 8.548], [10.288, 7.605, 8.565], [5.639, 6.541, 5.946], [5.356, 3.95, 6.982], [5.862, 0.968, 5.381], [5.984, 9.154, 5.369], [1.606, 9.562, 3.347], [7.279, 7.195, 3.455], [4.812, 5.798, 3.584], [1.791, 7.57, 5.984], [8.574, 2.238, 5.625], [9.344, 0.392, 3.867], [8.614, 2.008, 1.796], [6.974, 10.459, 2.824], [5.804, 9.173, 8.743], [9.86, 8.81, 4.069], [1.703, 9.998, 9.423], [4.463, 8.394, 3.141], [9.818, 6.557, 10.97], [1.875, 1.585, 10.118], [6.899, 7.269, 0.01], [8.134, 5.07, 5.038], [0.31, 2.55, 6.399], [9.805, 6.206, 2.634], [6.992, 4.909, 1.404], [10.76, 5.902, 5.669], [3.916, 3.014, 4.41], [3.826, 8.273, 0.366], [7.382, 6.33, 8.399], [8.378, 8.093, 6.241], [6.827, 1.6, 8.155], [10.454, 1.909, 9.232]]}}, "structure_relaxed_by_dft": {"cubic_cell_side_angstrom": 11.027, "positions_angstrom": {"Ga": [[3.172, 5.815, 9.963], [5.153, 1.861, 3.674], [1.358, 6.132, 4.822], [10.106, 8.325, 10.47], [5.604, 7.541, 4.287], [5.463, 8.223, 10.394], [4.725, 10.531, 5.398], [2.24, 8.612, 10.535], [8.541, 2.151, 3.671], [2.299, 0.241, 2.961], [7.283, 1.243, 6.434]], "In": [[10.883, 2.336, 1.88], [7.096, 4.931, 6.844], [10.845, 9.346, 2.33], [6.437, 5.363, 10.268], [3.376, 1.589, 0.53], [0.965, 6.696, 7.675], [6.236, 0.041, 9.543], [9.562, 9.3, 7.538], [8.278, 10.91, 1.222], [9.329, 5.6, 9.094], [6.781, 4.968, 3.409], [3.423, 6.879, 2.143], [1.645, 9.569, 5.422], [10.451, 0.84, 5.563], [0.164, 0.237, 10.193], [8.239, 6.95, 1.475], [8.014, 9.805, 4.538], [8.494, 2.457, 9.104], [4.511, 2.923, 8.592], [9.207, 6.896, 4.582], [0.94, 3.374, 9.552], [2.202, 2.52, 5.533], [9.967, 3.933, 5.787], [6.852, 2.828, 0.874], [0.374, 5.783, 1.316], [2.835, 0.232, 8.321], [6.49, 7.952, 7.239], [4.996, 10.081, 1.98], [4.258, 4.832, 5.421]], "O": [[6.76, 2.881, 3.562], [3.105, 10.688, 1.284], [1.485, 0.698, 4.692], [9.113, 8.93, 1.117], [9.62, 9.928, 9.589], [4.379, 0.947, 9.613], [5.46, 3.497, 10.379], [8.191, 4.148, 10.231], [0.682, 8.389, 0.524], [6.114, 9.867, 0.232], [2.491, 5.759, 0.671], [4.101, 0.162, 3.745], [1.911, 1.9, 2.148], [5.154, 1.748, 1.72], [8.369, 10.751, 6.508], [8.813, 4.034, 7.603], [2.178, 7.224, 9.257], [10.604, 0.226, 1.197], [0.209, 3.861, 0.506], [0.174, 10.264, 6.72], [10.196, 3.123, 3.728], [1.585, 6.411, 3.063], [2.888, 4.185, 9.19], [2.237, 4.769, 5.723], [3.374, 10.118, 6.552], [3.178, 1.942, 7.276], [7.631, 1.129, 10.635], [4.832, 6.503, 9.581], [0.207, 4.984, 8.516], [10.27, 7.591, 8.556], [5.61, 6.518, 5.94], [5.35, 3.922, 6.955], [5.856, 0.964, 5.352], [5.977, 9.137, 5.367], [1.615, 9.517, 3.322], [7.268, 7.203, 3.456], [4.794, 5.788, 3.568], [1.812, 7.554, 5.965], [8.555, 2.258, 5.616], [9.314, 0.394, 3.856], [8.615, 2.025, 1.78], [6.95, 10.446, 2.823], [5.786, 9.168, 8.718], [9.86, 8.813, 4.102], [1.685, 9.97, 9.415], [4.433, 8.386, 3.144], [9.79, 6.529, 10.956], [1.869, 1.574, 10.088], [6.908, 7.263, 11.013], [8.124, 5.068, 5.031], [0.313, 2.529, 6.411], [9.796, 6.209, 2.642], [6.982, 4.924, 1.408], [10.737, 5.904, 5.679], [3.906, 3.014, 4.395], [3.835, 8.252, 0.384], [7.373, 6.314, 8.381], [8.355, 8.078, 6.244], [6.779, 1.621, 8.142], [10.426, 1.893, 9.211]]}}, "run_times": ["melt and quench on the learned potential PET-MAD-S 1.6 (100 atoms): 9,880 s on 4 vCPUs (Intel Xeon).", "r²SCAN response to a field in our DFT code, 4 runs (100 atoms): 27 to 31 s each on one H100."]}